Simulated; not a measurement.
{"material": "amorphous In₅₀Sn₂₉Al₂₁ oxide", "nominal_atomic_percent": {"Al": 7.94, "In": 18.9, "O": 62.19, "Sn": 10.96}, "how_its_cells_were_made": "The learned potential PET-MAD-S 1.6 cooled 6 melts of about 100 atoms (starting temperature 3400 to 4200 K) at 75 to 250 K/ps, with its pressure corrected to DFT's, to 45% of their starting temperature, and then to 300 K in a few ps. VASP, in r²SCAN+rVV10 without spin, then relaxed each glass's atoms and volume at 0 K. Springs kept the hot anions from pairing. So fast a quench leaves more disorder than a real glass has, and the composition may really crystallise or unmix.", "cells": 6, "density": {"method": "The volume that VASP's r²SCAN+rVV10 gave after the learned potential's quench.", "known_error": "It was 4% from the measured density (root mean square) in 45 oxide glasses and dense films.", "g_per_cm3": 6.23}, "thermal_conductivity": {"method": "Calculated by the harmonic theory of Allen and Feldman, in r²SCAN+rVV10 without spin, by our plane-wave PAW DFT code. That relaxed each cell's atoms again at its volume, to 0.003 eV/Å, and found its force constants by perturbation theory, at 500 eV and Γ. They were interpolated to 4×4×4 wavevectors, with the long-ranged forces of the Born charges. A mode's diffusivity sums its couplings to the others by the heat flux, and we gave that sum's delta function a Gaussian's standard deviation of 1.1 to 1.2 meV, which is four spacings of the lower half of the modes. The modes have Bose–Einstein statistics, and the structure is frozen at every temperature. Anharmonicity, the long free paths of sound waves, any electrons' heat and a film's interfaces are left out.", "known_error": "It usually reads low, and it failed its check on films. For about 55 bulk oxide glasses at room temperature, it gave a median 0.8 of the measured value, and 0.65 to 1.1 for eight in ten. About a quarter of those were measured as diffusivities, which we multiplied by our own heat capacities. For 19 oxide and nitride films the median was 0.8 too, but that range was 0.5 to 1.6, and it predicted the changes between one laboratory's films no better than assuming none. In–Zn and In–Ga–Zn oxides read 0.45 to 0.75, and no oxide of Hf or Zr could be checked. Other temperatures are nearly unchecked, and the cold values can be much lower still, as Si₃N₄'s was at 100 K.", "numerical_tests": "In tests on three to fourteen oxide cells each, other k-points, a higher cutoff or HSE06 moved the value at 300 K by under 2%. Twice the atoms moved Al₂O₃'s by 2%, and SiO₂'s by −1 ± 8%. VASP's force constants, with our own sum, agreed within 3% in two cells.", "at_300_k_w_per_m_k": 0.795, "its_standard_error_over_the_cells": 0.02, "by_cell_at_300_k_w_per_m_k": {"1": 0.837, "2": 0.774, "3": 0.775, "4": 0.727, "5": 0.858, "6": 0.8}, "thermal_diffusivity_at_300_k_mm2_per_s": 0.319, "by_temperature_w_per_m_k": {"100 K": 0.421, "150 K": 0.566, "200 K": 0.669, "250 K": 0.743, "300 K": 0.795, "400 K": 0.859, "500 K": 0.895, "600 K": 0.916}}, "minimum_thermal_conductivity": {"method": "Cahill and Pohl's formula, for comparison, with the speeds of sound from Voigt's averages of VASP's r²SCAN+rVV10 elastic constants. For those a learned potential proposed how the ions follow a strain.", "known_error": "For about 75 oxides and nitrides, the value at 300 K was a median 1.0 times the measured one, and 0.7 to 1.6 for eight in ten. Such cells' Young's moduli average about a fifth under the measured ones, so the speeds are probably a tenth low.", "longitudinal_and_transverse_speeds_km_per_s": [5.39, 2.73], "at_300_k_w_per_m_k": 0.99, "at_high_temperature_w_per_m_k": 1.1}, "thermodynamics": {"method": "Our harmonic sums over the same r²SCAN+rVV10 modes of our DFT code, at constant volume.", "known_error": "They weren't checked against measurements. They leave out anharmonicity, expansion, the glass transition and the configurational entropy.", "heat_capacity_j_per_g_k": {"100 K": 0.165, "150 K": 0.248, "200 K": 0.314, "250 K": 0.363, "300 K": 0.4, "400 K": 0.447, "500 K": 0.474, "600 K": 0.491}, "vibrational_entropy_at_300_k_j_per_k_and_mole_of_atoms": 19.6, "zero_point_energy_mev_per_atom": 69.1}, "vibrations": {"method": "Our sums over the same harmonic r²SCAN+rVV10 modes and Allen–Feldman diffusivities of our DFT code, with the cells pooled. A participation ratio is 1 where all atoms share a mode's energy equally.", "known_error": "They weren't checked against measurements. In four cells of various glasses, VASP's wavenumbers agreed within about 5 cm⁻¹ (root mean square). So small a cell describes the lowest band poorly, and overstates a localised mode's participation ratio.", "columns": ["per cent of the modes", "their mean diffusivity in mm²/s", "per cent of the conductivity at 300 K", "their mean participation ratio at Γ", "per cent of the infrared intensity at Γ, by the Born charges of every cell"], "by_wavenumber_per_cm": {"0 to 50": [1.4, 0.958, 5.4, 0.16, 0.2], "50 to 100": [7.5, 0.505, 15.6, 0.24, 1.1], "100 to 150": [10.2, 0.424, 17.6, 0.28, 2.0], "150 to 200": [9.3, 0.383, 14.0, 0.35, 4.2], "200 to 250": [8.4, 0.303, 9.7, 0.38, 5.4], "250 to 300": [6.8, 0.239, 5.9, 0.36, 7.2], "300 to 350": [6.4, 0.221, 4.9, 0.32, 7.3], "350 to 400": [6.6, 0.228, 4.8, 0.31, 8.4], "400 to 450": [6.5, 0.247, 4.8, 0.3, 12.3], "450 to 500": [6.5, 0.264, 4.7, 0.3, 10.7], "500 to 550": [6.2, 0.256, 4.0, 0.28, 11.0], "550 to 600": [5.9, 0.231, 3.2, 0.26, 8.2], "600 to 650": [5.4, 0.206, 2.3, 0.23, 6.7], "650 to 700": [4.7, 0.175, 1.5, 0.16, 5.3], "700 to 750": [3.7, 0.127, 0.8, 0.12, 3.3], "750 to 800": [2.3, 0.101, 0.3, 0.09, 2.8], "800 to 850": [1.6, 0.084, 0.2, 0.06, 2.5], "850 to 900": [0.4, 0.045, 0.0, 0.02, 1.2], "900 to 950": [0.1, 0.032, 0.0, null, 0.0], "950 to 1000": [0.1, 0.009, 0.0, 0.02, 0.1]}}, "dielectric_response": {"method": "Perturbation theory in r²SCAN+rVV10 by our DFT code, on a shifted 2×2×2 mesh, with the ions' part from the harmonic modes at Γ. One soft mode can dominate that part in a cell, so these are medians over every cell.", "known_error": "These weren't themselves checked against measurements. In 356 oxide cells both constants were a median 2% above those of a method in VASP, whose static constant erred by about 25% against measured oxides. That one was 1.6 to 1.8 times too high for five of nine films with much La or Zr, and only 0.4 to 0.6 of the four highest measured constants, those of Nb₂O₅, SrTa₂O₆, LaLuO₃ and a bismuth borate.", "electronic_dielectric_constant": 4.09, "static_dielectric_constant": 14.3, "mean_born_charges_e": {"Al": 2.92, "In": 3.31, "O": -2.08, "Sn": 3.98}}, "notes_on_the_results": {"remarks": ["1 of the 6 melts showed Bragg peaks at first, and ended amorphous only when cooled again, faster."]}, "run_times": ["r²SCAN+rVV10 relaxation, perturbation theory with a field and Allen–Feldman sums in our DFT code, 6 runs (98 to 103 atoms): 408 to 737 s each on 16 vCPUs (AMD EPYC)."]}